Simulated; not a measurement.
{"formula": "GaAl3N4", "space_group": "Cm", "property": "a calculation that gave no result", "of": {"calculation": "a search for hops corrected by DFT", "settings": {"ion": "Al", "by": "vacancy", "directions": 1}}, "method": {"name": "a search for hops corrected by DFT, for the crystal as relaxed in r²SCAN", "program": "UPET 0.3.1, and the DFT code"}, "notes": ["The remaining notes are on the crystal's structure and ground state.", "The gap in r²SCAN is typically 20 to 30% too narrow, by our tests."], "structure": {"cell": {"a": 11.437, "b": 3.125, "c": 5.41, "beta": 118.23}, "sites": [["Ga", "2a", 0, 0, 0], ["Al", "2a", 0.2479, 0, 0.5825], ["Al", "2a", 0.4992, 0, 0.4999], ["Al", "2a", 0.7503, 0, 0.0836], ["N", "2a", 0.1937, 0, 0.1936], ["N", "2a", 0.4357, 0, 0.7633], ["N", "2a", 0.6886, 0, 0.6899], ["N", "2a", 0.9389, 0, 0.2791]], "relaxed_in": "r²SCAN", "starting_structure": "an ordered model of a disordered alloy, made by putting other elements into a structure from the Materials Project or the Crystallography Open Database and relaxing it with the learned potential PET-OMat"}, "ground_state": {"method": "r²SCAN", "program": "dft", "energy_above_hull_meV_per_atom": 5, "magnetic_order": "none"}, "notes_on_the_results": {"notes": ["No barrier is given for Al by vacancies, since DFT didn't settle the saddle in 10 steps from the learned potential's structure. The search ran in the learned potential PET-OMat, in a supercell of 72 atoms that repeats every 9.4 Å, with the crystal's lattice held. The vacancy is made by removing Al³⁺, against a uniform background charge. A real vacancy may take a lower charge than that. As the potential relaxes it in this supercell, without DFT, the vacancy is lowest at Al3. It is 0.01 eV higher at Al1 and 0.03 eV higher at Al2. In r²SCAN, Al3 is the lowest, and Al1 is 0.10 eV higher and Al2 is 0.18 eV higher. Energies are counted from the vacancy's lowest form, and the potential's values, in the same supercell, are in brackets. Those come from structures that the potential relaxed and DFT didn't. The vacancy's hop calculated in r²SCAN is one from Al1 to Al1, of 3.13 Å along b, with its saddle at 2.22 eV (1.60). DFT's steps broke off before they had settled the saddle at 2.22 eV, so that energy is only the last step's, and is no result. The potential's own energies, on structures that it relaxed and DFT didn't, give 1.60 eV in this supercell. Taken as they stand, DFT's give a path along b at 2.22 eV. That figure comes from a run that broke down, so it is no result. Within one search, any second potential only recalculates the energies, with no atom moved, and its figures aren't given here."]}, "run_times": {"this_calculation": ["The learned potential PET-MAD, relaxations and nudged elastic bands for a vacancy's hops (71 atoms, at least 8 paths, minima and saddles relaxed again with 287 atoms): 11 min on 16 vCPUs (Intel Xeon).", "The learned potential PET-OMat, relaxations and nudged elastic bands for a vacancy's hops (71 atoms, at least 9 paths, minima and saddles relaxed again with 287 atoms): 7.4 min on 16 vCPUs (AMD EPYC).", "The learned potential PET-OMat, finite-difference Hessian to precondition DFT's steps, 4 runs (71 atoms): 33 to 36 s each on 4 vCPUs (Intel Xeon), summing to 2.3 min.", "r²SCAN single point, 22 runs (71 atoms, 1 k-point, charged cell): 10 to 23 s each on 4 vCPUs, summing to 5.2 min.", "Together these used 5.5 vCPU-hours."]}}